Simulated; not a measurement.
{"formula": "Mn3VO8", "space_group": "Cmc2_1", "property": "band gap", "method": {"name": "HSE06, without phonons or spin–orbit coupling", "program": "dft", "known_error": "In our tests on 44 magnetic insulators of 3d metals, HSE06 missed the measured gap, mostly an edge of absorption, by 0.7 eV on average, and was usually too wide."}, "notes": ["Whether the gap is direct is judged in the zone of the magnetic cell, which is twice as large as the crystal's primitive cell and folds its bands.", "HSE06 can hold up moments and open a false gap in a compound that is really a metal, as many with one d electron or a mixed valence are.", "The remaining notes are on the crystal's structure and ground state.", "r²SCAN+U can choose the wrong magnetic order, or give one to a crystal that really has none.", "With a U, an order of the d orbitals can distort a crystal far more than it really does."], "caution": "The crystal's structure or ground state is in some doubt; see the notes after the results.", "structure": {"cell": {"a": 5.672, "b": 9.836, "c": 8.81}, "sites": [["Mn", "4a", 0, 0.1667, 0], ["Mn", "8b", 0.2478, 0.4148, 0.0019], ["V", "4a", 0, 0.3347, 0.7199], ["O", "4a", 0, 0.0015, 0.3967], ["O", "4a", 0, 0.169, 0.6137], ["O", "4a", 0, 0.3316, 0.1114], ["O", "4a", 0, 0.4789, 0.8781], ["O", "8b", 0.2192, 0.26, 0.8765], ["O", "8b", 0.2481, 0.4169, 0.6141]], "relaxed_in": "r²SCAN+U (U = 1.7 eV on Mn and 1 eV on V)", "starting_structure": "a calculated one from the Materials Project"}, "values": {"band_gap_eV": 2.25, "gap_type": "indirect", "least_direct_gap_eV": 2.29, "sizes_of_the_largest_moments_within_atomic_spheres_μB": {"Mn": 2.67, "V": 0.8}}, "ground_state": {"method": "r²SCAN+U", "program": "dft", "energy_above_hull_meV_per_atom": 75, "band_gap_eV": 0.96, "magnetic_order": "antiferromagnetic"}, "notes_on_the_results": {"notes": ["The remaining notes are on the crystal's structure and ground state.", "The crystal's structure is within 0.1 Å of space group P6_3mc.", "The crystal's relaxation began in space group P6_3mc with 24 atoms in the primitive cell, and didn't keep that symmetry.", "Learned potentials relaxed some other structures of this formula and put them higher, and DFT didn't calculate them, so one may still be lower."]}, "run_times": {"this_property": ["HSE06 single point with band energies (48 atoms, 16 k-points, bands at 3 k-points, spin-polarised): 96 s on 32 vCPUs (AMD EPYC)."]}}